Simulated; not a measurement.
{"kind": "the pinning of a ferroelectric domain wall by a point defect", "material": "HfO₂", "phase": "the polar orthorhombic phase (Pca2₁), with its long axis a, its polar and spacer layers of oxygen stacked along b, and its polar axis c. Its non-polar parent is taken as the cubic fluorite", "condition": "on its own relaxed lattice", "wall": "180° wall on (100), with the tetragonal pattern kept and the polar layers in register", "domains": "B is A under the operation (−a,b,−c) about a cation's site of the cubic fluorite. The tetragonal pattern is the oxygen columns' alternating shift along a.", "route": "As the wall moves, each oxygen stays within its own tetrahedron of cations.", "defect": "Y in place of Hf paired with a vacancy of O, with a charge of +1", "site": "at (0.5, 0, 0.5) and (0.25, −0.25, 0.75) of the non-polar parent's cell. The oxygen's site has 3 cation neighbours in A and 3 in B", "method": "Plane-wave PAW DFT at 0 K, with no applied field and no zero-point energy, in our DFT code, whose builds are named with the runs below. The main method is r²SCAN+rVV10, on whose forces the structures were relaxed. The periodic cell has 192 sites and two walls, and is 42 Å long. Its vectors are held at the clean cell's, midway through a step. The defect repeats every 7.1 Å along the wall, one to 51 Å², and every energy is for that area. A uniform background balances its charge, with no correction. Its images make a charged sheet, whose field can attract a wall that is more polarisable than a domain. One wall was put at 6 places, 2.6 Å apart. At each, the defect began on its own site, wherever the switching had carried that, and its diffusion wasn't searched. Deep in a domain the defect lies 11.1 Å or more from either wall. Each time DFT relaxed it, the learned potential PET-MAD then relaxed 11 shaken copies, and DFT tried the lowest other forms that it found, and those from the wall's other places, if any. PET-MAD also relaxed up to 26 starts each time with one nearby oxygen moved by about 1 Å. DFT tried up to three low forms from those, and any like forms from the other places, short of a hop, which lowered none of the structures. Switching carries one part of the defect along, and a wall that leaves it behind wasn't calculated. A wall's stated distance leaves out any slide or lean of under a fifth of a step. At its lowest place, the host's moves and any empty site count from a clean cell whose wall lies only about there, which can shift them by 0.1 Å or more. A climbing elastic band joins each place to the next. It began on the clean wall's path, and on another too where PET-MAD found a lower one from other orders of the moving rows. The values in r²SCAN, PBEsol, LDA and HSE06 are single points on the main method's structures, stretched to each one's own lattice, which tend to agree better than separate relaxations would. Our DFT code's energies are on a shifted 2×2×1 k-mesh, at a cutoff of 540 eV (510 in HSE06). Its search for lower electronic states was on for each of those points, which were closed shells, without spin.", "numerical_checks": "For 55 cases in AlN, GaN and ZnO, a cell of 1.5 or 2 times the area, with longer columns, changed 54 bindings by 0.012 eV on average (7% of their mean size, and 0.15 eV at most, though some under 0.04 eV rose by half or more), and one by 0.22 eV, or 46% (GaN's N vacancy with a charge of +3, which took another form in the wider cell). But the barrier through the defect, less the clean wall's, fell in 46 of the 47 that have one, on average by about 100% of its mean size, and in nine enough to change its sign. For three defects in PbTiO₃, at 2.25 times the area, those two changes were 27% and 87%. For six at HfO₂'s Pbca wall, at twice the area, they were 7% and 104%, and for a charged vacancy the second changed sign. At another of HfO₂'s (010) walls three bindings fell by 8 to 38%, most for a charged vacancy that had held the wall partway through a step. So barriers, and such bindings, hold only for the cell that is named. Other walls of fluorites, and the niobates, hadn't been compared so. In 16 cases VASP's bindings on the same structures differed by 4% on average. Three times as many shaken copies changed none of 15 defects in AlN, HfO₂ and PbTiO₃ by over 1 meV, but shakes can miss a lower form altogether. Only fluorites can have had such starts, and the method says if they did. ", "series": ["The 180° wall on (100), with the tetragonal pattern kept and the polar layers in register, moving so that each oxygen stays within its own tetrahedron of cations, in HfO₂, on its own relaxed lattice, with a defect at (0.5, 0, 0.5) and (0.25, −0.25, 0.75) of the non-polar parent's cell, in a supercell of 192 sites, changing the defect", "The 180° wall on (100), with the tetragonal pattern kept and the polar layers in register, moving so that each oxygen stays within its own tetrahedron of cations, with Y in place of a cation paired with a vacancy of O, with a charge of +1, at (0.5, 0, 0.5) and (0.25, −0.25, 0.75) of the non-polar parent's cell, in a supercell of 192 sites, changing the crystal"], "lab_check": "No measured wall energy, barrier or binding energy was found for HfO₂ or ZrO₂, so these values are unchecked. Of the first twelve 180° walls calculated in Hf₀.₅Zr₀.₅O₂, the main method's lowest is the one that is locally Pbca, which is the one that has been imaged (PMC8814215). That is a weak test, since earlier calculations agree. A preprint's line scans find more La at two of HfO₂'s walls than in the domains (arXiv:2603.15041), and our mark, set beforehand, was that La paired with a vacancy binds by over 0.05 eV at more than half of the walls. It does so at four of the six that were calculated, one of them by only 0.07 eV, and the other two give no binding, since the vacancy hops. That too is weak, as it tests only a sign, and our rule for telling a hop was settled after those runs.", "doubts": ["A free wall's step shifts one domain by 0.7 Å against the other. The fixed cell hinders that, which favours places midway through a step.", "Some of these results are doubtful; see the notes after them."], "frame": "The wall lies in the xy plane, with the domain A above it and B below, and a step moves it upwards, so that B grows. From the non-polar parent, A's cations are shifted against its anions towards +x, and B's towards −x, and at a 90° wall both towards +z as well. A row is a line of atoms along x.", "meanings": "The binding energy is how far the lowest of the wall's places lies below the defect deep in the domain that it prefers. It's about zero or negative for a defect that repels the wall. It's counted from the named site, and another may be far lower even in a domain. The highest climb is the largest rise from any place to a later one as the wall passes, where steps beyond those calculated are taken to have the clean barrier.", "binding_energy_eV": {"r²SCAN+rVV10": 0.616, "r²SCAN": 0.512, "PBEsol": 0.485, "LDA": 0.563, "HSE06": 0.45}, "energy_deep_in_B_less_that_deep_in_A_eV": {"r²SCAN+rVV10": 0.15, "r²SCAN": 0.119, "PBEsol": 0.137, "LDA": 0.174, "HSE06": 0.127}, "clean_wall's_barrier_eV": {"r²SCAN+rVV10": 0.308, "r²SCAN": 0.321, "PBEsol": 0.321, "LDA": 0.316, "HSE06": 0.337}, "highest_climb_to_pass_the_defect_upwards_and_downwards_eV": {"r²SCAN+rVV10": [1.078, 0.924], "r²SCAN": [0.954, 0.833], "PBEsol": [0.945, 0.805], "LDA": [1.058, 0.879], "HSE06": [0.914, 0.787]}, "agreement": "The methods agree on the sign of the defect's binding energy to the wall, and span 27% of the largest value. The methods agree on the sign of the highest climb to pass the defect, in the harder direction, less the clean wall's barrier, and span 25% of the largest value.", "as_the_wall_passes": {"states": ["defect deep in A", "wall 5.9 Å below the pair's middle", "top of band 1", "wall 2.7 Å below the pair's middle", "top of band 2", "wall 4.6 Å above the pair's middle", "top of band 3", "wall 7.2 Å above the pair's middle", "defect deep in B"], "energies_eV": {"r²SCAN+rVV10": [0.0, -0.174, -0.175, -0.616, 0.368, 0.115, 0.462, 0.16, 0.15], "r²SCAN": [0.0, -0.136, -0.137, -0.512, 0.42, 0.086, 0.442, 0.127, 0.119], "PBEsol": [0.0, -0.137, -0.141, -0.485, 0.39, 0.109, 0.46, 0.144, 0.137], "LDA": [0.0, -0.177, -0.182, -0.563, 0.317, 0.145, 0.495, 0.182, 0.174], "HSE06": [0.0, -0.146, -0.144, -0.45, 0.393, 0.098, 0.464, 0.133, 0.127]}}, "in_r²SCAN+rVV10": {"clean_wall_energy_mJ_per_m2": 276, "single_domain": {"lattice_Å": {"a": 5.231, "b": 5.018, "c": 5.043}, "change_of_polarisation_as_the_wall_passes_by_Berry_phases_µC_per_cm2": 108.0}, "deep_in_A": {"Y in place of Hf": {"distances_to_the_nearest_counter_ions_Å": [2.1, 2.11, 2.26, 2.27, 2.29, 2.31, 2.95, 3.39], "Bader_charge": 2.22}, "a vacancy of O": {"distances_of_the_nearest_counter_ions_from_the_empty_site_Å": [2.26, 2.29, 2.34, 3.25]}, "from_the_first_part_to_the_second_Å": [0.81, 1.0, -1.95], "furthest_move_of_a_host_atom": "O, by 0.26 Å"}, "deep_in_B": {"Y in place of Hf": {"distances_to_the_nearest_counter_ions_Å": [2.14, 2.23, 2.23, 2.26, 2.27, 2.32, 2.35, 3.31], "Bader_charge": 2.24}, "a vacancy of O": {"distances_of_the_nearest_counter_ions_from_the_empty_site_Å": [2.26, 2.31, 2.38, 3.22]}, "from_the_first_part_to_the_second_Å": [1.81, 1.65, -2.09], "furthest_move_of_a_host_atom": "O, by 0.36 Å"}, "at_the_lowest_of_the_wall's_places": {"Y in place of Hf": {"distances_to_the_nearest_counter_ions_Å": [2.12, 2.12, 2.26, 2.26, 2.32, 2.32, 3.02, 3.16], "Bader_charge": 2.23}, "a vacancy of O": {"distances_of_the_nearest_counter_ions_from_the_empty_site_Å": [2.14, 2.21, 2.29, 2.96]}, "from_the_first_part_to_the_second_Å": [1.08, 1.07, -1.71], "furthest_move_of_a_host_atom": "O, by 0.64 Å"}}, "from_the_last_filled_level_to_the_first_empty_one_on_the_k-mesh_deep_in_A_deep_in_B_and_at_the_lowest_place_eV": {"about": "The charged sheet bends the bands across this cell, which can narrow these by 1 eV or more, and in a squat cell its images can widen them. So they're neither the crystal's gap nor a lone defect's level.", "r²SCAN+rVV10": [2.82, 2.87, 3.64], "HSE06": [3.86, 3.88, 4.66], "with_the_walls_and_no_defect": {"r²SCAN+rVV10": 4.85, "HSE06": 6.02}}, "structure_in_r²SCAN+rVV10": {"about": "The atoms within 3.9 Å of the first-named part of the defect at the lowest of the wall's places, in Å from it.", "atoms": ["Y 0.000 0.000 0.000", "O 0.811 1.846 0.649", "O -1.221 -1.050 1.386", "O -1.881 1.020 -0.722", "O 1.420 -1.217 -1.278", "O 1.384 -1.065 1.532", "O -1.183 -1.455 -1.374", "O -1.685 1.653 1.890", "O -0.610 0.931 -2.954", "Hf -2.397 -2.377 0.244", "O 0.682 -3.264 0.680", "O 3.155 0.994 -0.878", "Hf -2.433 0.026 -2.455", "Hf 2.564 -2.323 0.219", "Hf 0.084 -2.359 2.555", "Hf 0.129 -2.348 -2.605", "O 0.781 0.971 3.306", "Hf 0.114 2.694 2.475", "Hf -2.480 2.695 0.219", "Hf -2.397 -0.009 2.875", "Hf 2.646 2.641 0.244", "Hf 2.741 -0.092 -2.589", "Hf 0.191 2.731 -2.721", "Hf 2.620 -0.037 2.869"]}, "notes_on_the_results": {"doubts": ["At 2 of its places the flat wall was no minimum, and all or part of it moved with no barrier.", "The clean barrier in this cell is 12% below that of the same wall in its narrowest cell, for equal areas.", "Band 1 has a well on its way. Between its images the highest climbs, upwards and downwards, are 0.23 and 0.44 eV in r²SCAN+rVV10, while the other values count only its top and its ends."]}, "run_times": ["r²SCAN+rVV10 relaxation of the unit cell in our DFT code, with starts or steps proposed by the learned potential PET-MAD, and its Berry phases (12 atoms): 73 s on 8 vCPUs (AMD EPYC).", "r²SCAN+rVV10 relaxations and elastic bands of a clean wall in our DFT code, with starts or steps proposed by the learned potential PET-MAD (96 atoms): 3,454 s on 8 vCPUs (AMD EPYC).", "r²SCAN+rVV10 single points in our DFT code, with a search for lower electronic states (96 atoms): 697 s on 8 vCPUs (AMD EPYC).", "r²SCAN+rVV10 relaxations and elastic bands of the clean wall in the defect's cell, in our DFT code, with starts or steps proposed by the learned potential PET-MAD (192 atoms): 2,606 s on 32 vCPUs (AMD EPYC).", "r²SCAN+rVV10 relaxations of the defect with the wall at one place, in our DFT code, with starts or steps proposed by the learned potential PET-MAD, 8 runs (191 atoms): 351 to 825 s each on 16 vCPUs (AMD EPYC, Intel Xeon).", "r²SCAN+rVV10 relaxations in our DFT code, where the defect's forms at the wall's places differed, from each other's (191 atoms): 2,798 s on 16 vCPUs (AMD EPYC).", "a search by the learned potential PET-MAD for forms of the defect with one anion moved far, and r²SCAN+rVV10 relaxations in our DFT code of any low ones, 8 runs (191 atoms): 220 to 2,012 s each on 16 vCPUs (AMD EPYC, Intel Xeon).", "r²SCAN+rVV10 elastic bands of one step of the wall, in our DFT code, with starts or steps proposed by the learned potential PET-MAD, 3 runs (191 atoms): 1,386 to 3,183 s each on 16 vCPUs (AMD EPYC, Intel Xeon).", "r²SCAN+rVV10 single points in our DFT code, with a search for lower electronic states, 2 runs (191 to 192 atoms): 1,169 to 2,277 s each on 16 vCPUs (AMD EPYC, Intel Xeon).", "r²SCAN relaxation of the unit cell in our DFT code, with starts or steps proposed by the learned potential PET-MAD, and its Berry phases (12 atoms): 61 s on 8 vCPUs (AMD EPYC).", "r²SCAN single points in our DFT code, with a search for lower electronic states, 2 runs (191 to 192 atoms): 1,146 to 3,685 s each on 16 vCPUs (AMD EPYC, Intel Xeon).", "PBEsol relaxation of the unit cell in our DFT code, with starts or steps proposed by the learned potential PET-MAD, and its Berry phases (12 atoms): 63 s on 8 vCPUs (AMD EPYC).", "PBEsol single points in our DFT code, with a search for lower electronic states, 2 runs (191 to 192 atoms): 296 to 745 s each on 16 vCPUs (AMD EPYC, Intel Xeon).", "LDA relaxation of the unit cell in our DFT code, with starts or steps proposed by the learned potential PET-MAD, and its Berry phases (12 atoms): 55 s on 8 vCPUs (AMD EPYC).", "LDA single points in our DFT code, with a search for lower electronic states, 2 runs (191 to 192 atoms): 282 to 473 s each on 16 vCPUs (AMD EPYC).", "HSE06 relaxation of the unit cell in our DFT code, with starts or steps proposed by the learned potential PET-MAD (12 atoms): 63 s on 8 vCPUs (AMD EPYC).", "HSE06 single points in our DFT code, with a search for lower electronic states (192 atoms): 195 s on one H100.", "HSE06 single points in our DFT code, with a search for lower electronic states (191 atoms): 6,814 s on 32 vCPUs (AMD EPYC)."]}